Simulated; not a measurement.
{"formula": "Cu3TaTe4", "space_group": "P-43m", "property": "point defect", "of": {"defect": "interstitial Te"}, "method": {"name": "r²SCAN+rVV10 supercell at one k-point, searched from several starting structures in PBEsol, corrected for its size, and set against HSE06's band edges", "program": "VASP 6.6.1, with our DFT code for the band edges and the permittivity, and pydefect 0.10.1 for the correction", "known_error": "This sort of defect wasn't checked systematically, but donors' levels deeper than 0.1 eV were 0.4 eV from measured ones on average, and anion vacancies' 0.6 eV; formation energies were 0.5 eV off for Schottky and Frenkel pairs, nearly all in halides, and a like calculation of neutral oxygen vacancies was 0.8 eV off."}, "notes": ["Charges from +2 to −2 were calculated, in a supercell of 48 atoms whose images lie 10.2 Å apart. There, at one mean-value k-point, away from Γ, VASP relaxed 18 defect structures with PBEsol, and then, with r²SCAN+rVV10, the best at each charge that the defect held. A relaxation stops, often at its first step in the second functional, once it is predicted to gain under 4 meV more in the first or 8 meV in the second, and that gain is counted. One that runs out of steps may have up to 50 meV left. The size correction (after Kumagai and Oba) uses a static permittivity of 9.2.", "The remaining notes are on the crystal's structure and ground state.", "r²SCAN+rVV10 puts Cu's and Ag's filled d levels too high, so such a compound's gap is typically 0.6 to 1.1 eV too narrow, and can close."], "caution": "Some of these results are doubtful; see the notes after them.", "structure": {"cell": {"a": 5.903}, "sites": [["Cu", "3c", 0, 0.5, 0.5], ["Ta", "1b", 0.5, 0.5, 0.5], ["Te", "4e", 0.2409, 0.2409, 0.2409]], "relaxed_in": "r²SCAN+rVV10", "starting_structure": "a calculated one from the Materials Project"}, "values": {"host_band_gap_eV": 1.72, "stable_charges": [1, 0], "further_charges_may_be_stable": true, "transition_levels": [{"charges": "+1/0", "above_valence_band_eV": 0.65, "below_conduction_band_eV": 1.07}], "formation_energy_with_fermi_level_at_valence_band_top_eV": {"+1": 1.95, "0": 2.6, "-1": 4.39, "-2": 6.78}, "formation_energy_with_fermi_level_in_mid_gap_eV": 2.6, "growth_for_these_energies": {"favours_the_defect": "most", "chemical_potentials_from_elements_at_0_K_eV": {"Te": 0.0}, "in_equilibrium_with": ["elemental Te"]}, "opposite_growth": {"chemical_potentials_from_elements_at_0_K_eV": {"Te": -0.53}, "in_equilibrium_with": ["elemental Cu", "solid Ta₂Te₃ from the Materials Project"], "adds_to_formation_energy_eV": 0.53}, "unpaired_electrons": {"+1": 1, "0": 0}, "capture_of_a_carrier": {"charge_before": 1, "captures": "electron", "zero_phonon_line_eV": 1.07, "relaxation_energy_eV": 0.1, "mean_phonon_energy_meV": 15, "huang_rhys_factor": 6.4, "classical_barrier_to_nonradiative_capture_eV": 2.4, "emission_peak_if_radiative_eV": 0.97, "emission_width_at_300_K_eV": 0.17}}, "ground_state": {"method": "r²SCAN+rVV10", "program": "our DFT code", "energy_above_hull_meV_per_atom": 0, "magnetic_order": "none"}, "notes_on_the_results": {"notes": ["Aligned by the mean electrostatic potential, HSE06's valence-band top lies 0.35 eV below r²SCAN+rVV10's, and its conduction-band bottom 0.12 eV above r²SCAN+rVV10's, whose gap is 1.25 eV with the supercell's settings. These values leave out spin–orbit coupling, which narrows the ground state's gap by 0.09 eV. Unless it is said below, a deep level stays put while those edges move, so its depth changes by that edge's shift.", "No negative state was found to be stable in the gap (though the crossing (0/−1) lies only 0.07 eV inside the conduction band). It isn't clear whether one of its orbitals shifts with a band edge from r²SCAN to HSE06, which leaves its level (+2/+1) unsettled.", "At a charge of 0, it has 2 Cu at 2.51 to 2.66 Å, 1 Te at 2.71 Å and 1 Ta at 2.81 Å, and one Te atom has moved 1.5 Å away from it. At a charge of +1, with one unpaired electron and 43% of the atoms' spin on two Te and one Cu, it has 2 Cu at 2.53 to 2.75 Å, 1 Te at 2.70 Å and 1 Ta at 2.83 Å, and one Te atom has moved 1.3 Å away from it. At a charge of +2, it has 2 Cu at 2.56 to 2.67 Å, 1 Te at 2.70 Å and 1 Ta at 2.86 Å, and one Te atom has moved 1.2 Å away from it.", "At a charge of −2 it or the atoms near it can rearrange, but the best such structure that was found misses being stable by 0.75 eV where it comes nearest: it has 2 Cu at 2.56 to 2.60 Å, 1 Ta at 2.87 Å and 2 Te at 2.99 Å.", "At a charge of +1 the defect can capture an electron from the conduction-band bottom, which frees 1.07 eV. The atoms then move, by 4.3 amu^½ Å in mass-weighted distance, and give 0.10 eV to phonons, so the emission peaks at 0.97 eV. By the forces that set off that motion, the phonons' mean energy is 15 meV, and so the Huang–Rhys factor is 6.4. That makes the band 0.09 eV wide at half its height in the cold, and 0.17 eV at 300 K. The two states' parabolas cross 2.4 eV up, which is the classical barrier to capture without light. Any error in HSE06's gap passes into these energies. Stiff modes rule the phonons' mean energy, so the Huang–Rhys factor is a lower bound. In our tests in GaN, this method's emission peaks were 0.15 to 0.9 eV too low.", "The energy at a charge of +2 turns on whether one of its orbitals shifts with a band edge from r²SCAN to HSE06, so neither that nor its levels are settled. Whether a charge more positive than +1 is stable isn't known, since that turns on an energy that this method can't give.", "These numbers aren't settled, and are only for information. With the Fermi level at the valence-band top, the formation energy came out at 1.72 eV at a charge of +2. Counted from the valence-band top, the runs put the level (+2/+1) at 0.23 eV.", "At a charge of −1, where it isn't stable, the last carriers may be the band's own, which only so small a cell holds near the defect. Each charge's spin was chosen at a k-point that splits degenerate levels, and in PBEsol unless another came close there, so a higher one may be the true one. Only its likeliest places were calculated, so a lower one may have been missed. Only the nearest neighbours are listed, so longer bonds may be left out."]}, "run_times": {"this_property": ["Our DFT code, r²SCAN single point, 2 runs (8 atoms): 6 s (54 k-points) and 14 s (256 k-points) on 4 vCPUs.", "Our DFT code, r²SCAN single point with band energies, 3 runs (8 atoms): from 7 s (5×5×5 k-mesh, bands at 4 k-points) to 19 s (54 k-points, bands at 29 k-points) on 4 vCPUs, summing to 38 s.", "Our DFT code, HSE06 single point with band energies (8 atoms, 5×5×5 k-mesh, bands at 6 k-points): 1.9 min on 16 vCPUs (Intel Xeon).", "Our DFT code, r²SCAN DFPT Γ-point phonons, permittivity and Born charges with their ground state (8 atoms, 5×5×5 k-mesh, further k-points of its own for the field's response): 22 s on 16 vCPUs (AMD EPYC).", "pydefect, finite-size charge corrections, 17 runs: 2 to 3 s each on 4 vCPUs, summing to 36 s.", "Its runs, timed or not, include those on the perfect crystal, and any on an element, but not those behind its hull of competing phases."]}}